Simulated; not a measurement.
{"formula": "Rb3Bi2PuTe6", "space_group": "C2/m", "property": "band gap", "method": {"name": "HSE06, without phonons or spin–orbit coupling", "program": "dft", "known_error": "We have no test on such magnets, and in our tests on four magnetic dioxides of actinides HSE06 missed the measured gap by 0.3 eV on average."}, "notes": ["Whether the gap is direct is judged in the zone of the magnetic cell, which is twice as large as the crystal's primitive cell and folds its bands.", "Spin–orbit coupling, which is left out, may narrow this gap.", "In our tests on 266 insulators with bismuth, it took 0.45 eV off the gap in the median, and up to 1.7.", "HSE06 with spin–orbit coupling isn't set up here for magnets.", "The remaining notes are on the crystal's structure and ground state.", "A partly filled 5f shell has several states in r²SCAN, and a calculation can end in one that is up to 0.1 eV per atom above the lowest, with another gap and another ranking of the magnetic orders.", "The ground state's band edges weren't searched for again with spin–orbit coupling, so its gap with that may be too wide. The ground state's two gaps alone don't show whether spin–orbit coupling has inverted the bands.", "r²SCAN+rVV10 can choose the wrong magnetic order, or give one to a crystal that really has none."], "caution": "The crystal's structure or ground state is in some doubt; see the notes after the results.", "structure": {"cell": {"a": 7.946, "b": 13.751, "c": 8.85, "beta": 107.5}, "sites": [["Rb", "2a", 0, 0, 0], ["Rb", "4g", 0, 0.3327, 0], ["Bi", "4h", 0, 0.1668, 0.5], ["Pu", "2d", 0, 0.5, 0.5], ["Te", "4i", 0.2338, 0, 0.7063], ["Te", "8j", 0.2355, 0.333, 0.7043]], "relaxed_in": "r²SCAN+rVV10", "starting_structure": "a calculated one from the Alexandria database"}, "values": {"band_gap_eV": 2.26, "gap_type": "direct", "least_direct_gap_eV": 2.26, "band_gap_with_spin_orbit_eV": null}, "ground_state": {"method": "r²SCAN+rVV10", "program": "dft", "energy_above_hull_meV_per_atom": 2, "band_gap_eV": 1.0, "band_gap_with_spin_orbit_eV": 0.71, "magnetic_order": "antiferromagnetic", "kind_of_order_is_decided_in_this_method": false}, "notes_on_the_results": {"notes": ["The remaining notes are on the crystal's structure and ground state.", "The ground state's moments on plutonium are the spins alone, without the orbital moments that spin–orbit coupling brings. The real moments on plutonium, and their order, may be quite different, or they may vanish.", "The magnetic order is undecided, since the orders that were compared may have ended in different structures or states.", "A run with spin–orbit coupling can settle in several states, so it was started both afresh and from the saved density of a run without the coupling. The two ended 4 meV per Pu atom apart, which is too close to rank. The values with the coupling are those of the start from the density, and the fresh start had a gap of 0.63 eV. These starts can't rule out a still lower state. Each run that read the density was on the DFT code, and its time includes a repeat of the run that saved it."]}, "run_times": {"this_property": ["HSE06 single point with band energies, 2 runs (24 atoms, 6 k-points, bands at 8 k-points, spin-polarised): 15 to 28 min each on 32 vCPUs (Intel Xeon).", "PBEsol+U single point, 2 runs (24 atoms, 4 k-points, spin-polarised): 52 to 70 s each on 4 vCPUs (Intel Xeon).", "PBEsol+U single point (24 atoms, 4 k-points, spin-polarised): 1.9 min on 16 vCPUs (Intel Xeon).", "PBEsol+U search for the lowest filling of the orbitals (24 atoms, 4 k-points, spin-polarised, light settings): 13 min on 4 vCPUs (Intel Xeon).", "Together these used 24 vCPU-hours."]}}